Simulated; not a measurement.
{"formula": "BN", "space_group": "P6_3/mmc", "property": "a dopant's or impurity's charge states, levels and formation energy", "of": {"defect": "W on B's site"}, "series": ["Guests on B's site in BN (P6_3/mmc)", "W on B's site in different crystals"], "results": {"r²SCAN+rVV10": {"method": {"name": "r²SCAN+rVV10 supercell at one k-point, searched from several starting structures in PBEsol, corrected for its size, and set against HSE06's band edges, with the energies of the states that are stable or nearly so from a larger supercell of 200 atoms", "program": "VASP 6.6.1 for the supercells and the alignment of the band edges, and our DFT code for the host's permittivities, gap in HSE06 and competing phases, with our own scripts for the search, the relaxations and the size correction", "known_error": "As it's run here, against 33 measured levels of 4d and 5d metals on a site (21 in Si or Ge), this method was 0.18 eV off on average, or 14% of the gap (35% at worst), and mostly too high, where guessing mid-gap is 26% off. Any that it didn't find in the gap (5) count as at its edge. That passed our mark. The tests of the method as it's run here weren't blind: the calculation, and our rules for which values count, were refined after results on those cases had been seen, though nothing was fitted to them. Formation energies were checked only for 8 interstitial 3d metals in Si, and were 0.43 eV (16%) from measured ones on average, and mostly too low.", "formation_energies": "They are VASP's, all lowered by 0.18 eV, which is our DFT code's difference from it on single points at a charge of +1, each with its own elements. That is because VASP's PAW files here are lighter."}, "values": {"host_band_gap_in_HSE06_eV": 5.51, "stable_charges": [2, 1, 0, -1, -2], "transition_levels": [{"charges": "+2/+1", "above_valence_band_eV": 1.04, "below_conduction_band_eV": 4.48}, {"charges": "+1/0", "above_valence_band_eV": 3.06, "below_conduction_band_eV": 2.45}, {"charges": "0/-1", "above_valence_band_eV": 3.77, "below_conduction_band_eV": 1.74}, {"charges": "-1/-2", "above_valence_band_eV": 5.44, "below_conduction_band_eV": 0.08}], "formation_energy_with_fermi_level_at_valence_band_top_eV": {"+3": 2.28, "+2": 2.08, "+1": 3.12, "0": 6.18, "-1": 9.96, "-2": 15.4, "-3": 21.61}, "formation_energy_with_fermi_level_in_mid_gap_eV": 5.88, "growth_for_these_energies": {"favours_the_defect": "most", "chemical_potentials_from_elements_at_0_K_eV": {"W": 0.0, "B": -1.75}, "in_equilibrium_with": ["solid WN from OQMD"]}, "unpaired_electrons": {"+2": 1, "+1": 2, "0": 1, "-1": 0, "-2": 1}, "capture_of_a_carrier": {"charge_before": 0, "captures": "hole", "zero_phonon_line_eV": 3.06, "relaxation_energy_eV": 0.7, "mean_phonon_energy_meV": 96, "huang_rhys_factor": 7.3, "classical_barrier_to_nonradiative_capture_eV": 2.01, "emission_peak_if_radiative_eV": 2.37, "emission_width_at_300_K_eV": 0.62}}, "bader_charges": {"method": "Bader's partition of r²SCAN+rVV10's density in our DFT code, on VASP's structures and spins, in units of e. They are usually much smaller than formal charges.", "by_the_cell's_charge": {"+2": {"guest": 2.27, "atom_that_it_replaces": 2.31, "nearest_neighbours": [{"element": "N", "count": 4, "mean_charge": -1.96, "in_the_perfect_crystal": -2.31}]}, "+1": {"guest": 2.0, "atom_that_it_replaces": 2.31, "nearest_neighbours": [{"element": "N", "count": 4, "mean_charge": -2.05, "in_the_perfect_crystal": -2.31}]}, "0": {"guest": 1.79, "atom_that_it_replaces": 2.31, "nearest_neighbours": [{"element": "N", "count": 4, "mean_charge": -2.08, "in_the_perfect_crystal": -2.31}]}, "−1": {"guest": 1.62, "atom_that_it_replaces": 2.31, "nearest_neighbours": [{"element": "B", "count": 3, "mean_charge": 2.04, "in_the_perfect_crystal": 2.31}, {"element": "N", "count": 4, "mean_charge": -2.11, "in_the_perfect_crystal": -2.31}]}, "−2": {"guest": 1.4, "atom_that_it_replaces": 2.31, "nearest_neighbours": [{"element": "B", "count": 3, "mean_charge": 1.92, "in_the_perfect_crystal": 2.31}, {"element": "N", "count": 4, "mean_charge": -2.13, "in_the_perfect_crystal": -2.31}]}}}, "second_code": {"method": "Our DFT code repeated the stable states in r²SCAN+rVV10 as single points on VASP's structures and spins, with its own PAW files and its own energies of the elements. It then searched each for a lower electronic state, with the spin free and the atoms held. The structures, the band edges, any change in a larger supercell and any hydrogen-like estimate are taken from the first calculation, so those aren't checked.", "levels_above_valence_band": {"(+2/+1)": {"VASP_eV": 1.04, "dft_eV": 1.07, "difference_as_percent_of_the_gap": 0.6}, "(+1/0)": {"VASP_eV": 3.06, "dft_eV": 3.08, "difference_as_percent_of_the_gap": 0.3}, "(0/−1)": {"VASP_eV": 3.77, "dft_eV": 3.77, "difference_as_percent_of_the_gap": -0.1}, "(−1/−2)": {"VASP_eV": 5.44, "dft_eV": 5.42, "difference_as_percent_of_the_gap": -0.3}}, "formation_energy_from_the_elements_in_mid_gap": {"VASP_eV": 7.8, "dft_eV": 7.62, "difference_as_percent": -2.3}, "search_by_charge": {"+2": "It found no state more than 0.05 eV lower.", "+1": "It found no state more than 0.05 eV lower.", "0": "It found no state more than 0.05 eV lower.", "−1": "It found no state more than 0.05 eV lower.", "−2": "It found no state more than 0.05 eV lower."}}, "g0w0": {"method": "Our DFT code ran G₀W₀ from r²SCAN, without spin–orbit coupling, on the host's own cell, with a k-mesh of 6×6×2, and on the defect's closed shells, with the supercell's 96 sites and one k-point. A closed shell's quasiparticle gives the level with the atoms held, and our own code corrects that for the cell's size, taking its charge as a point. VASP's energy of the relaxation that follows is added where an electron leaves, and subtracted where one arrives. A level that takes several electrons at once is the mean of its steps. These levels weren't converged in the cell's size or checked against measurements, and a d or f level can depend strongly on the functional from which G₀W₀ starts.", "host's_gap_eV": 6.34, "levels": {"(0/−1)": {"r²SCAN+rVV10's_level_as_percent_of_HSE06's_gap": 68, "G₀W₀'s_level_above_its_valence_band_eV": 4.19, "as_percent_of_its_gap": 66, "steps": [{"from_charge": -1, "to_charge": 0, "G₀W₀'s_level_with_the_atoms_held_eV": 3.6, "r²SCAN+rVV10's_relaxation_energy_eV": 0.61, "change_in_a_larger_supercell_eV": -0.02}]}, "(−1/−2)": {"r²SCAN+rVV10's_level_as_percent_of_HSE06's_gap": 99, "G₀W₀'s_level_above_its_valence_band_eV": 5.82, "as_percent_of_its_gap": 92, "steps": [{"from_charge": -1, "to_charge": -2, "G₀W₀'s_level_with_the_atoms_held_eV": 6.44, "r²SCAN+rVV10's_relaxation_energy_eV": 0.54, "change_in_a_larger_supercell_eV": -0.08}]}}}}, "HSE06": {"method": {"name": "HSE06 supercell at one k-point, with the atoms relaxed from where r²SCAN+rVV10 left them after a search in PBEsol, and also from where the other hybrid did, and corrected for its size, with r²SCAN+rVV10's changes of energy in a larger supercell of 200 atoms", "program": "Our DFT code, after the semilocal runs in VASP 6.6.1, with our own scripts for the search, the relaxations and the size correction", "known_error": "As it's run here, against 33 measured levels of 4d and 5d metals on a site (21 in Si or Ge), this method was 0.12 eV off on average, or 10% of the gap (32% at worst), and mostly too high, where guessing mid-gap is 26% off. Any that it didn't find in the gap (6) count as at its edge. That passed our mark. The tests of the method as it's run here weren't blind: the calculation, and our rules for which values count, were refined after results on those cases had been seen, though nothing was fitted to them."}, "values": {"host_band_gap_eV": 5.51, "stable_charges": [2, 1, 0, -1, -2], "transition_levels": [{"charges": "+2/+1", "above_valence_band_eV": 0.97, "below_conduction_band_eV": 4.55}, {"charges": "+1/0", "above_valence_band_eV": 3.07, "below_conduction_band_eV": 2.44}, {"charges": "0/-1", "above_valence_band_eV": 3.79, "below_conduction_band_eV": 1.73}, {"charges": "-1/-2", "above_valence_band_eV": 5.46, "below_conduction_band_eV": 0.06}], "capture_of_a_carrier": {"charge_before": 0, "captures": "hole", "zero_phonon_line_eV": 3.07, "relaxation_energy_eV": 0.79, "mean_phonon_energy_meV": 97, "huang_rhys_factor": 8.1, "classical_barrier_to_nonradiative_capture_eV": 1.66, "emission_peak_if_radiative_eV": 2.29, "emission_width_at_300_K_eV": 0.67}}, "second_code": {"method": "For a random sample, VASP repeated this study in HSE06 with its own PAW files, from the same structures of r²SCAN's, which it relaxed. It shares the host's gap, the step from the supercell's k-point to the valence-band top, the permittivity and r²SCAN's changes in a larger supercell. It tried only the spins that r²SCAN had, and made no search for a lower state.", "levels_above_valence_band": {"(+2/+1)": {"dft_eV": 0.96, "VASP_eV": 0.89, "difference_as_percent_of_the_gap": -1.3}, "(+1/0)": {"dft_eV": 3.07, "VASP_eV": 3.03, "difference_as_percent_of_the_gap": -0.7}, "(0/−1)": {"dft_eV": 3.79, "VASP_eV": 3.74, "difference_as_percent_of_the_gap": -0.7}, "(−1/−2)": {"dft_eV": 5.46, "VASP_eV": 5.42, "difference_as_percent_of_the_gap": -0.7}}, "formation_energy_from_the_elements_in_mid_gap": {"dft_eV": 7.81, "VASP_eV": 7.99, "difference_as_percent": 2.3}}}, "DD-RSH-CAM": {"method": {"name": "DD-RSH-CAM supercell at one k-point, with the atoms relaxed from where r²SCAN+rVV10 left them after a search in PBEsol, and also from where the other hybrid did, and corrected for its size, with r²SCAN+rVV10's changes of energy in a larger supercell of 200 atoms", "program": "Our DFT code, after the semilocal runs in VASP 6.6.1, with our own scripts for the search, the relaxations and the size correction", "known_error": "As it's run here, against 31 measured levels of 4d and 5d metals on a site (21 in Si or Ge), this method was 0.17 eV off on average, or 13% of the gap (32% at worst), and mostly too high, where guessing mid-gap is 25% off. Any that it didn't find in the gap (6) count as at its edge. That passed our mark. It gave no value for 2 more. The tests of the method as it's run here weren't blind: the calculation, and our rules for which values count, were refined after results on those cases had been seen, though nothing was fitted to them."}, "values": {"host_band_gap_eV": 6.73, "stable_charges": [3, 2, 1, 0, -1, -2], "transition_levels": [{"charges": "+3/+2", "above_valence_band_eV": 0.12, "below_conduction_band_eV": 6.61}, {"charges": "+2/+1", "above_valence_band_eV": 1.46, "below_conduction_band_eV": 5.27}, {"charges": "+1/0", "above_valence_band_eV": 3.9, "below_conduction_band_eV": 2.83}, {"charges": "0/-1", "above_valence_band_eV": 4.6, "below_conduction_band_eV": 2.13}, {"charges": "-1/-2", "above_valence_band_eV": 6.2, "below_conduction_band_eV": 0.53}], "capture_of_a_carrier": {"charge_before": 0, "captures": "hole", "zero_phonon_line_eV": 3.9, "relaxation_energy_eV": 0.83, "mean_phonon_energy_meV": 100, "huang_rhys_factor": 8.2, "classical_barrier_to_nonradiative_capture_eV": 2.86, "emission_peak_if_radiative_eV": 3.07, "emission_width_at_300_K_eV": 0.69}}, "second_code": {"method": "For a random sample, VASP repeated this study in DD-RSH-CAM with its own PAW files, from the same structures of r²SCAN's, which it relaxed. It shares the host's gap, the step from the supercell's k-point to the valence-band top, the permittivity and r²SCAN's changes in a larger supercell. It tried only the spins that r²SCAN had, and made no search for a lower state.", "levels_above_valence_band": {"(+2/+1)": {"dft_eV": 1.46, "VASP_eV": 1.34, "difference_as_percent_of_the_gap": -1.8}, "(+1/0)": {"dft_eV": 3.9, "VASP_eV": 3.83, "difference_as_percent_of_the_gap": -1.0}, "(0/−1)": {"dft_eV": 4.6, "VASP_eV": 4.53, "difference_as_percent_of_the_gap": -1.1}, "(−1/−2)": {"dft_eV": 6.2, "VASP_eV": 6.15, "difference_as_percent_of_the_gap": -0.7}}, "differences": "The charges that come out stable in the supercell, before any doubt of them, are +3, +2, +1, 0, −1, −2 in our DFT code, but +2, +1, 0, −1, −2 in VASP."}}}, "agreement": "The functionals r²SCAN+rVV10, HSE06 and DD-RSH-CAM agree that this defect can turn positive (a donor level) or negative (an acceptor level), but not on its charges: in r²SCAN+rVV10 and HSE06 it is stable at a charge of +2, +1, 0, −1 and −2; in DD-RSH-CAM at +3, +2, +1, 0, −1 and −2. A level counts here however deep it is, and needn't dope the crystal. Of the levels that can be compared, (−1/−2) differs most: r²SCAN+rVV10, HSE06 and DD-RSH-CAM put it 99%, 99% and 92% of the way up their gaps, and differ by 7% of the gap. These results aren't independent: the hybrids start from r²SCAN+rVV10's structures and spins, or from each other's, and try no other charge, and r²SCAN+rVV10 takes HSE06's band edges.", "formation_energy_from_the_elements_in_mid_gap": {"about": "The guest comes from its element at 0 K, and any atom that it replaces returns to its own, so no compound limits their chemical potentials. The Fermi level is in the middle of HSE06's gap, and each method has its own lowest charge there. The elements have r²SCAN's structures and magnetic orders in each method, but for weak moments and moves worth under 0.05 eV, and any change that r²SCAN found in a larger supercell is added in each. Unless it's noted otherwise, the r²SCAN and rev-vdW-DF2 values are VASP's, shifted by our DFT code's difference from it on single points in r²SCAN. The HSE06 value comes from the same code and supercells as its levels, with no dispersion forces. The rev-vdW-DF2 value comes from single points in VASP on r²SCAN's structures and spins, at each charge within 0.5 eV of the lowest in r²SCAN. HSE06's and rev-vdW-DF2's formation energies haven't been checked against measurements. HSE06's value rests on elemental W, and a hybrid is poorly suited to a metal with partly filled d bands.", "r²SCAN+rVV10": {"program": "VASP, shifted towards our DFT code", "charge": 1, "energy_eV": 7.62}, "HSE06": {"program": "our DFT code", "charge": 1, "energy_eV": 7.81, "by_charge_with_fermi_level_at_valence_band_top_eV": {"+2": 4.08, "+1": 5.05, "0": 8.12, "−1": 11.91, "−2": 17.36}}, "rev-vdW-DF2": {"program": "VASP, shifted towards our DFT code", "charge": 1, "energy_eV": 7.79}, "agreement": {"on_the_sign": "they agree", "spread_eV": 0.19, "spread_as_percent_of_the_mean_size": 2}}, "explaining_quantities": {"about": "These are for the first supercell, and the charges that came out stable, except those whose energy is only an estimate. Each functional relaxes from the last one's structure, and stops once it's predicted to gain under 8 meV more (16 in r²SCAN, after its first step), so distances may be a few hundredths of an Å off its own minimum, or still the last one's. One k-point can split bonds that should be equal, by as much as 6% for a soft centre in a narrow gap, and so a splitting of that size doesn't show a real distortion. A guest's move off its site may be false too. Orbitals are Kohn–Sham ones at the supercell's one k-point, which misses the band edges, and count from that functional's own valence-band top with no correction for the cell's charge, so they aren't transition levels. The nearest atoms needn't all be bonded.", "host_band_edges_on_r²SCAN+rVV10's_structure_with_the_mean_potentials_aligned": {"r²SCAN+rVV10": {"valence_band_top_eV": 0.0, "conduction_band_bottom_eV": 4.76}, "HSE06": {"valence_band_top_eV": -0.55, "conduction_band_bottom_eV": 4.96}}, "host_static_permittivity_in_r²SCAN_principal_values": [3.2, 6.3, 6.3], "r²SCAN+rVV10": {"moments_and_shares": "within VASP's atomic spheres", "nearest_atoms_of_the_replaced_atom_Å": {"N": [1.44, 1.44, 1.44]}, "by_charge": {"+2": {"nearest_atoms_Å": {"N": [1.86, 1.86, 1.87, 2.18]}, "guest_off_its_site_Å": 1.14, "largest_move_of_a_host_atom_Å": 0.27, "the_cell's_moment_μB": 1, "moment_on_the_guest_μB": 0.8, "highest_filled_orbital": {"eV": 0.92, "percent_on_the_guest": 68}, "lowest_empty_orbital": {"eV": 1.49, "percent_on_the_guest": 70}}, "+1": {"nearest_atoms_Å": {"N": [1.91, 1.92, 1.92, 2.21]}, "guest_off_its_site_Å": 1.25, "largest_move_of_a_host_atom_Å": 0.23, "the_cell's_moment_μB": 2, "moment_on_the_guest_μB": 1.53, "highest_filled_orbital": {"eV": 1.48, "percent_on_the_guest": 69}, "lowest_empty_orbital": {"eV": 3.15, "percent_on_the_guest": 71}}, "0": {"nearest_atoms_Å": {"N": [1.93, 1.93, 1.95, 2.22], "B": [2.36]}, "guest_off_its_site_Å": 1.37, "largest_move_of_a_host_atom_Å": 0.34, "the_cell's_moment_μB": 1, "moment_on_the_guest_μB": 0.76, "highest_filled_orbital": {"eV": 2.43, "percent_on_the_guest": 62}, "lowest_empty_orbital": {"eV": 3.28, "percent_on_the_guest": 68}}, "-1": {"nearest_atoms_Å": {"N": [1.96, 1.96, 1.96, 2.2], "B": [2.33, 2.35, 2.35]}, "guest_off_its_site_Å": 1.47, "largest_move_of_a_host_atom_Å": 0.4, "the_cell's_moment_μB": 0, "highest_filled_orbital": {"eV": 2.57, "percent_on_the_guest": 62}, "lowest_empty_orbital": {"eV": 4.29, "percent_on_the_guest": 62}}, "-2": {"nearest_atoms_Å": {"N": [2.02, 2.05, 2.05, 2.13], "B": [2.26, 2.27, 2.29]}, "guest_off_its_site_Å": 1.5, "largest_move_of_a_host_atom_Å": 0.36, "the_cell's_moment_μB": 1, "moment_on_the_guest_μB": 0.59, "highest_filled_orbital": {"eV": 3.6, "percent_on_the_guest": 61}, "lowest_empty_orbital": {"eV": 4.32, "percent_on_the_guest": 55}}}}, "HSE06": {"moments_and_shares": "Hirshfeld's and Voronoi's, in our DFT code", "nearest_atoms_of_the_replaced_atom_Å": {"N": [1.44, 1.44, 1.44]}, "by_charge": {"+2": {"nearest_atoms_Å": {"N": [1.84, 1.84, 1.86, 2.15]}, "guest_off_its_site_Å": 1.09, "largest_move_of_a_host_atom_Å": 0.26, "the_cell's_moment_μB": 1, "moment_on_the_guest_μB": 0.72, "highest_filled_orbital": {"eV": 0.84, "percent_on_the_guest": 49}, "lowest_empty_orbital": {"eV": 2.45, "percent_on_the_guest": 51}}, "+1": {"nearest_atoms_Å": {"N": [1.89, 1.89, 1.89, 2.19]}, "guest_off_its_site_Å": 1.2, "largest_move_of_a_host_atom_Å": 0.21, "the_cell's_moment_μB": 2, "moment_on_the_guest_μB": 1.39, "highest_filled_orbital": {"eV": 1.54, "percent_on_the_guest": 50}, "lowest_empty_orbital": {"eV": 4.11, "percent_on_the_guest": 43}}, "0": {"nearest_atoms_Å": {"N": [1.91, 1.92, 1.95, 2.17], "B": [2.34]}, "guest_off_its_site_Å": 1.33, "largest_move_of_a_host_atom_Å": 0.32, "the_cell's_moment_μB": 1, "moment_on_the_guest_μB": 0.71, "highest_filled_orbital": {"eV": 2.54, "percent_on_the_guest": 40}, "lowest_empty_orbital": {"eV": 4.24, "percent_on_the_guest": 40}}, "-1": {"nearest_atoms_Å": {"N": [1.95, 1.96, 1.96, 2.17], "B": [2.33, 2.35, 2.35]}, "guest_off_its_site_Å": 1.43, "largest_move_of_a_host_atom_Å": 0.36, "the_cell's_moment_μB": 0, "highest_filled_orbital": {"eV": 2.69, "percent_on_the_guest": 40}, "lowest_empty_orbital": {"eV": 5.23, "percent_on_the_guest": 35}}, "-2": {"nearest_atoms_Å": {"N": [2.01, 2.02, 2.05, 2.14], "B": [2.27, 2.28, 2.28]}, "guest_off_its_site_Å": 1.45, "largest_move_of_a_host_atom_Å": 0.33, "the_cell's_moment_μB": 1, "moment_on_the_guest_μB": 0.55, "highest_filled_orbital": {"eV": 3.86, "percent_on_the_guest": 39}, "lowest_empty_orbital": {"eV": 5.29, "percent_on_the_guest": 30}}}}, "DD-RSH-CAM": {"moments_and_shares": "Hirshfeld's and Voronoi's, in our DFT code", "nearest_atoms_of_the_replaced_atom_Å": {"N": [1.44, 1.44, 1.44]}, "by_charge": {"+3": {"nearest_atoms_Å": {"N": [1.79, 1.79, 1.79, 2.1]}, "guest_off_its_site_Å": 0.96, "largest_move_of_a_host_atom_Å": 0.22, "the_cell's_moment_μB": 0, "highest_filled_orbital": {"eV": -0.2, "percent_on_the_guest": 0}, "lowest_empty_orbital": {"eV": 3.02, "percent_on_the_guest": 50}}, "+2": {"nearest_atoms_Å": {"N": [1.84, 1.84, 1.85, 2.14]}, "guest_off_its_site_Å": 1.05, "largest_move_of_a_host_atom_Å": 0.25, "the_cell's_moment_μB": 1, "moment_on_the_guest_μB": 0.74, "highest_filled_orbital": {"eV": 0.68, "percent_on_the_guest": 46}, "lowest_empty_orbital": {"eV": 3.61, "percent_on_the_guest": 51}}, "+1": {"nearest_atoms_Å": {"N": [1.89, 1.89, 1.89, 2.2]}, "guest_off_its_site_Å": 1.15, "largest_move_of_a_host_atom_Å": 0.2, "the_cell's_moment_μB": 2, "moment_on_the_guest_μB": 1.45, "highest_filled_orbital": {"eV": 1.4, "percent_on_the_guest": 49}, "lowest_empty_orbital": {"eV": 5.45, "percent_on_the_guest": 41}}, "0": {"nearest_atoms_Å": {"N": [1.91, 1.91, 1.95, 2.17], "B": [2.37]}, "guest_off_its_site_Å": 1.28, "largest_move_of_a_host_atom_Å": 0.3, "the_cell's_moment_μB": 1, "moment_on_the_guest_μB": 0.77, "highest_filled_orbital": {"eV": 2.79, "percent_on_the_guest": 41}, "lowest_empty_orbital": {"eV": 5.61, "percent_on_the_guest": 37}}, "-1": {"nearest_atoms_Å": {"N": [1.96, 1.96, 1.96, 2.17], "B": [2.34, 2.36, 2.36]}, "guest_off_its_site_Å": 1.4, "largest_move_of_a_host_atom_Å": 0.34, "the_cell's_moment_μB": 0, "highest_filled_orbital": {"eV": 2.87, "percent_on_the_guest": 41}, "lowest_empty_orbital": {"eV": 6.53, "percent_on_the_guest": 33}}, "-2": {"nearest_atoms_Å": {"N": [2.01, 2.01, 2.08, 2.17], "B": [2.28, 2.3, 2.3]}, "guest_off_its_site_Å": 1.41, "largest_move_of_a_host_atom_Å": 0.3, "the_cell's_moment_μB": 1, "moment_on_the_guest_μB": 0.63, "highest_filled_orbital": {"eV": 3.9, "percent_on_the_guest": 39}, "lowest_empty_orbital": {"eV": 6.64, "percent_on_the_guest": 27}}}}}, "structure": {"host": {"relaxed_in": "r²SCAN+rVV10", "relaxed_by": "our DFT code", "cell": {"a": 2.501, "c": 6.529}, "sites": [["B", "2c", "1/3", "2/3", 0.25], ["N", "2d", "1/3", "2/3", 0.75]], "starting_structure": "a measured one from the Crystallography Open Database"}, "defect_in_r²SCAN+rVV10": {"supercell_vectors_Å": [[3.751, -6.497, 6.529], [-7.502, 0.0, 6.529], [-5.001, -8.662, 0.0]], "the_16_nearest_atoms_from_the_guest_by_charge_Å": {"+2": [["N", 0.02, 1.61, -0.92], ["N", 1.4, -0.79, -0.94], ["N", -1.32, -0.76, -1.09], ["N", 0.04, 0.02, 2.18], ["B", -1.26, -0.72, 2.27], ["B", 1.33, -0.72, 2.29], ["B", 0.04, 1.52, 2.3], ["B", -1.24, -2.2, -1.19], ["B", -2.53, 0.03, -1.19], ["B", 1.33, -2.23, -1.11], ["B", -1.27, 2.26, -1.11], ["B", 2.6, 0.02, -1.15], ["B", 1.32, 2.24, -1.16], ["N", 0.04, -2.87, -1.13], ["N", -2.47, 1.47, -1.13], ["N", 2.53, 1.46, -1.17]], "+1": [["N", -0.01, 1.59, 1.07], ["N", -1.38, -0.79, 1.07], ["N", 1.37, -0.79, 1.09], ["N", -0.01, 0.0, -2.21], ["B", 1.28, -0.74, -2.21], ["B", -0.01, 1.49, -2.22], ["B", -1.29, -0.74, -2.21], ["B", 1.28, -2.21, 1.24], ["B", 2.55, -0.01, 1.25], ["B", -1.29, -2.2, 1.26], ["B", -2.57, 0.0, 1.23], ["B", 1.26, 2.21, 1.27], ["B", -1.28, 2.22, 1.24], ["N", -2.51, 1.45, 1.21], ["N", -0.01, -2.89, 1.24], ["N", 2.49, 1.44, 1.26]], "0": [["N", -0.03, 1.6, 1.07], ["N", 1.36, -0.82, 1.1], ["N", -1.38, -0.79, 1.14], ["N", 0.0, 0.0, -2.22], ["B", -1.26, -0.72, -1.86], ["B", 1.26, -0.74, -2.11], ["B", -0.01, 1.47, -2.11], ["B", 2.53, -0.03, 1.31], ["B", 1.24, 2.2, 1.33], ["B", -2.56, -0.01, 1.3], ["B", -1.29, -2.19, 1.34], ["B", 1.27, -2.23, 1.31], ["B", -1.29, 2.22, 1.3], ["N", 2.48, 1.43, 1.34], ["N", -1.26, -2.19, -1.92], ["N", -2.53, 0.0, -1.93]], "-1": [["N", -1.39, -0.8, 1.13], ["N", 0.0, 1.61, 1.12], ["N", 1.38, -0.79, 1.15], ["N", 0.0, 0.0, -2.2], ["B", 1.24, -0.72, -1.83], ["B", -0.01, 1.44, -1.85], ["B", -1.25, -0.72, -1.86], ["B", 1.28, -2.19, 1.38], ["B", -2.54, -0.01, 1.36], ["B", 2.54, -0.02, 1.38], ["B", -1.26, 2.21, 1.37], ["B", -1.29, -2.18, 1.4], ["B", 1.25, 2.21, 1.4], ["N", 1.25, -2.19, -1.87], ["N", 2.52, 0.01, -1.88], ["N", -1.25, -2.18, -1.88]], "-2": [["N", -0.03, 1.57, 1.27], ["N", 1.3, -0.78, 1.38], ["N", -1.37, -0.78, 1.31], ["N", -0.03, -0.01, -2.13], ["B", 1.22, -0.73, -1.75], ["B", -0.04, 1.44, -1.76], ["B", -1.28, -0.72, -1.76], ["B", 2.48, -0.02, 1.49], ["B", 1.21, 2.19, 1.48], ["B", -1.27, 2.19, 1.44], ["B", 1.25, -2.17, 1.49], ["B", -2.54, -0.02, 1.44], ["B", -1.3, -2.17, 1.5], ["N", 2.5, 0.01, -1.89], ["N", 1.22, -2.2, -1.87], ["N", 1.24, 2.18, -1.89]]}}}, "notes": {"on all the methods": ["Charges from +3 to −3 were calculated, in a supercell of 96 atoms whose images lie 9.9 Å apart. There, at one mean-value k-point, away from Γ, VASP relaxed 76 defect structures with PBEsol, and then, with r²SCAN+rVV10, the best at each charge that the defect held. A relaxation stops, often at its first step in the second functional, once it is predicted to gain under 4 meV more in the first or 8 meV in the second (16 after its first step), and that gain is counted. One that runs out of steps may have up to 50 meV left. The size correction (after Kumagai and Oba) uses a static permittivity of 3.2 to 6.3 by axis. Of the structures in PBEsol, 48 began from random distortions, at charges of +3, +2, +1, 0, −1 and −2. Where PBEsol left other forms near the best there, the lowest few were relaxed in r²SCAN+rVV10 too. Last, two in PBEsol began from the best structure of a nearby charge. That stage found no clearly lower state that is counted.", "Only the nearest neighbours are listed, so longer bonds may be left out.", "Every value leaves out spin–orbit coupling, which in r²SCAN+rVV10 hardly changes the host's gap. It is strong in the 5d shell of W, so any level or spin that involves that shell is less sure.", "The host was relaxed with its symmetry kept. On a coarser k-mesh that both codes took, VASP's gap with the supercell's PAW files differs from our DFT code's in HSE06 by −0.008 eV (−0.1%), and in DD-RSH-CAM by −0.008 eV (−0.1%).", "DD-RSH-CAM's share of exact exchange comes from the electronic permittivity in r²SCAN, and wasn't made self-consistent. Fitted to the screening in the random-phase approximation on r²SCAN's bands, its inverse range is 1.42 Å⁻¹.", "The search can still miss a lower structure. In 91 settled defects of a random sample, twelve further random starting structures at each charge that they held lowered the least energy at some Fermi level by over 0.1 eV in 11, in r²SCAN's first supercell. The median of those falls was 0.4 eV (17% of the gap), and the largest 1.9 eV. Counting unstable charges too, 27 of 424 states fell by over 0.1 eV. This record's values include no such further random structures.", "To scale any error here, 0.1 eV is 1.8% of this crystal's gap in HSE06. The tests and other runs of ours that the methods' notes cite mostly used earlier builds of the programs."], "on r²SCAN+rVV10": ["Aligned by the mean electrostatic potential, HSE06's valence-band top lies 0.55 eV below r²SCAN+rVV10's, and its conduction-band bottom 0.21 eV above r²SCAN+rVV10's, whose gap is 4.76 eV with the supercell's settings. Unless it is said below, a deep level stays put while those edges move, so its depth changes by that edge's shift.", "With r²SCAN+rVV10, VASP also relaxed the states that are stable or nearly so in a larger supercell, of 200 atoms whose images lie 12.5 Å apart, and corrected them likewise. That changed their energies by −0.09 eV at +3, −0.05 eV at +2, −0.03 eV at +1, −0.03 eV at 0, −0.05 eV at −1 and −0.13 eV at −2. The results include those changes, while the structures and the relaxation that follows a capture are the first cell's. Any other charge takes the change of the nearest one that was repeated. Counting from the valence-band top, the first cell alone gave (+2/+1) at 1.01 eV; (+1/0) at 3.06 eV; (0/−1) at 3.80 eV.", "At a charge of +2, with one unpaired electron and 83% of the atoms' spin on one W, it has 4 N at 1.86 to 2.18 Å, where B had 3 N at 1.44 Å, and lies 1.1 Å off the site. At a charge of +1, with two unpaired electrons and 85% of the atoms' spin on one W, it has 4 N at 1.91 to 2.21 Å, where B had 3 N at 1.44 Å, and lies 1.3 Å off the site. At a charge of 0, with one unpaired electron and 78% of the atoms' spin on one W, it has 4 N at 1.93 to 2.22 Å, where B had 3 N at 1.44 Å, and lies 1.4 Å off the site. At a charge of −1, it has 4 N at 1.96 to 2.20 Å and 3 B at 2.34 Å, where B had 3 N at 1.44 Å, and lies 1.5 Å off the site. At a charge of −2, with one unpaired electron and 76% of the atoms' spin on one W, it has 4 N at 2.02 to 2.13 Å and 3 B at 2.26 to 2.29 Å, where B had 3 N at 1.44 Å, and lies 1.5 Å off the site.", "At a charge of 0 the defect can capture a hole from the valence-band top, which frees 3.06 eV. The atoms then move, by 2.0 amu^½ Å in mass-weighted distance, and give 0.70 eV to phonons, so the emission peaks at 2.37 eV. Of that relaxation, 0.13 eV is the correction for the cell's size, mostly for the ions' polarisation beyond it. The motion and its forces are only those within the cell. By the forces that set off that motion, the phonons' mean energy is 96 meV, and so the Huang–Rhys factor is 7.3. That makes the band 0.61 eV wide at half its height in the cold, and 0.62 eV at 300 K. The two states' parabolas cross 2.0 eV up, which is the classical barrier to capture without light. Any error in HSE06's gap passes into these energies. Stiff modes rule the phonons' mean energy, so the Huang–Rhys factor is a lower bound. This isn't the light of a transition within W's own d or f shells, which wasn't calculated. In our tests of an earlier version of this method in GaN, emission peaks were 0.15 to 0.9 eV too low, or 4 to 26% of its gap.", "Each layer's mean position in its plane was held, since in a supercell one defect can make whole layers slide, as it couldn't in a large crystal. Where W has a partly filled d or f shell, its levels are less sure, since r²SCAN misplaces such a shell. That near the conduction-band bottom, and at so high a charge, (−1/−2) may not lie in the gap at all, given the error of the correction for the cell's size.", "N₂ is taken as no richer than at 1000 K and 1 bar, and all else is at 0 K.", "The supercell's shape and volume were held, and the strain around this W reaches its images, so the formation energies may be too high or too low.", "At a charge of −3, where it isn't stable, the last carriers may be the band's own, which only so small a cell holds near the defect. The size correction reaches 3.9 eV in the first supercell, so the energy at a charge of +3, +2 and −3 is less sure. The level (−1/−2) lies inside r²SCAN's own conduction band, and would leave the gap if it moved with that edge to HSE06's. HSE06 often makes so wide a gap too narrow, by a few tenths of an eV or, in the widest, by over 2 eV, so levels may lie further from one edge or both than is given, and one just inside the true gap may be missed. The edges' error also passes into the formation energies of charged states, and of those with a shallow or localised carrier.", "The chemical potentials rest on energies at 0 K in r²SCAN+rVV10, by our DFT code, of the elements, the host and any competing phases, each relaxed within its symmetry and searched for lower magnetic states in small cells. Those phases were picked from lists of known and predicted crystals by earlier calculations and learned potentials' estimates, so one may have been missed. Unmeasured cells that seem to be only the host with a little of the guest weren't counted.", "The formation energy depends only on the difference between the two chemical potentials, and other pairs may give the same."], "on HSE06": ["Our DFT code then relaxed the perfect cell and eight of the defect's structures in HSE06, on the same lattice but without dispersion forces. The perfect cell's atoms hardly moved. The valence-band top is the perfect cell's highest level, moved by HSE06's step from its k-point to the true top, and the gap of 5.5 eV is HSE06's by our DFT code.", "At each structure's end our DFT code searched for a lower electronic state, with the net spin free. The atoms were held in that search, so it can miss a state that is lower only once they have moved. For the states that count it found none more than 0.03 eV lower.", "At a charge of −2 the defect was also relaxed from the structure and spin that it has in DD-RSH-CAM, which gave no clearly lower state that it holds tightly.", "With r²SCAN+rVV10, VASP also relaxed the states that are stable or nearly so in a larger supercell, of 200 atoms whose images lie 12.5 Å apart, and corrected them likewise. That changed their energies by −0.09 eV at +3, −0.05 eV at +2, −0.03 eV at +1, −0.03 eV at 0, −0.05 eV at −1 and −0.13 eV at −2. HSE06 wasn't run in that cell, and its energies at those charges are given the same changes. Any other charge takes the change of the nearest one that was repeated.", "As the Fermi level rises through the gap, the defect's charge goes from +2 to +1, then 0, then −1, then −2. (+2/+1) lies 0.97 eV above the valence-band top and 4.55 eV below the conduction-band bottom. (+1/0) lies 3.07 eV above the valence-band top and 2.44 eV below the conduction-band bottom. (0/−1) lies 3.79 eV above the valence-band top and 1.73 eV below the conduction-band bottom. (−1/−2) lies 5.46 eV above the valence-band top and 0.06 eV below the conduction-band bottom.", "Counting from the valence-band top, the study from r²SCAN+rVV10's energies, in the same gap, has (+2/+1) at 1.04 eV; (+1/0) at 3.06 eV; (0/−1) at 3.77 eV; (−1/−2) at 5.44 eV.", "At a charge of +2, with one unpaired electron and 72% of the atoms' spin on one W, it has 4 N at 1.84 to 2.15 Å, where B had 3 N at 1.44 Å, and lies 1.1 Å off the site. At a charge of +1, with two unpaired electrons and 70% of the atoms' spin on one W, it has 4 N at 1.89 to 2.19 Å, where B had 3 N at 1.44 Å, and lies 1.2 Å off the site. At a charge of 0, with one unpaired electron and 66% of the atoms' spin on one W, it has 4 N at 1.91 to 2.17 Å, where B had 3 N at 1.44 Å, and lies 1.3 Å off the site. At a charge of −1, it has 4 N at 1.95 to 2.17 Å and 3 B at 2.34 Å, where B had 3 N at 1.44 Å, and lies 1.4 Å off the site. At a charge of −2, with one unpaired electron and 55% of the atoms' spin on one W, it has 4 N at 2.01 to 2.14 Å and 3 B at 2.28 Å, where B had 3 N at 1.44 Å, and lies 1.5 Å off the site.", "The defect's own relaxation in HSE06 gained 0.04 eV at +3, 0.04 eV at +2, 0.04 eV at +1, 0.05 eV at 0, 0.03 eV at −1, 0.04 eV at −2 and 0.03 eV at −3.", "At a charge of 0 the defect can capture a hole from the valence-band top, which frees 3.07 eV. The atoms then move, by 2.2 amu^½ Å in mass-weighted distance, and give 0.79 eV to phonons, so the emission peaks at 2.29 eV. Of that relaxation, 0.13 eV is the correction for the cell's size, mostly for the ions' polarisation beyond it. The motion and its forces are only those within the cell. By the forces that set off that motion, the phonons' mean energy is 97 meV, and so the Huang–Rhys factor is 8.1. That makes the band 0.65 eV wide at half its height in the cold, and 0.67 eV at 300 K. The two states' parabolas cross 1.7 eV up, which is the classical barrier to capture without light. Any error in HSE06's gap passes into these energies. Stiff modes rule the phonons' mean energy, so the Huang–Rhys factor is a lower bound. This isn't the light of a transition within W's own d or f shells, which wasn't calculated. This hybrid's light, as it's calculated here, wasn't checked against measurement.", "Each layer's mean position in its plane was held, since in a supercell one defect can make whole layers slide, as it couldn't in a large crystal. Where W has a partly filled d or f shell, its levels are less sure, since its starting structures and spins come from semilocal functionals, and a hybrid too can misplace such a shell. That near the conduction-band bottom, and at so high a charge, (−1/−2) may not lie in the gap at all, given the error of the correction for the cell's size.", "HSE06 often makes so wide a gap too narrow, by a few tenths of an eV or, in the widest, by over 2 eV, so levels may lie further from one edge or both than is given, and one just inside the true gap may be missed."], "on DD-RSH-CAM": ["Our DFT code then relaxed the perfect cell and nine of the defect's structures in DD-RSH-CAM, on the same lattice but without dispersion forces. The perfect cell's atoms hardly moved. The valence-band top is the perfect cell's highest level, moved by DD-RSH-CAM's step from its k-point to the true top, and the gap of 6.7 eV is DD-RSH-CAM's by our DFT code. DD-RSH-CAM's share of exact exchange falls from 100% at short range to 26% at long range, which is the inverse of the crystal's electronic permittivity, and is half way between at 0.3 Å.", "At each structure's end our DFT code searched for a lower electronic state, with the net spin free. The atoms were held in that search, so it can miss a state that is lower only once they have moved. For the states that count it found none more than 0.03 eV lower.", "At a charge of −2 the defect was also relaxed from the structure and spin that it has in HSE06, which gave no clearly lower state that it holds tightly.", "With r²SCAN+rVV10, VASP also relaxed the states that are stable or nearly so in a larger supercell, of 200 atoms whose images lie 12.5 Å apart, and corrected them likewise. That changed their energies by −0.09 eV at +3, −0.05 eV at +2, −0.03 eV at +1, −0.03 eV at 0, −0.05 eV at −1 and −0.13 eV at −2. DD-RSH-CAM wasn't run in that cell, and its energies at those charges are given the same changes. Any other charge takes the change of the nearest one that was repeated.", "As the Fermi level rises through the gap, the defect's charge goes from +3 to +2, then +1, then 0, then −1, then −2. (+3/+2) lies 0.12 eV above the valence-band top and 6.61 eV below the conduction-band bottom. (+2/+1) lies 1.46 eV above the valence-band top and 5.27 eV below the conduction-band bottom. (+1/0) lies 3.90 eV above the valence-band top and 2.83 eV below the conduction-band bottom. (0/−1) lies 4.60 eV above the valence-band top and 2.13 eV below the conduction-band bottom. (−1/−2) lies 6.20 eV above the valence-band top and 0.53 eV below the conduction-band bottom.", "Counting from the valence-band top, the study from r²SCAN+rVV10's energies, in HSE06's gap of 5.5 eV, has (+2/+1) at 1.04 eV; (+1/0) at 3.06 eV; (0/−1) at 3.77 eV; (−1/−2) at 5.44 eV. That puts (+2/+1) 4.48 eV, (+1/0) 2.45 eV, (0/−1) 1.74 eV and (−1/−2) 0.08 eV below HSE06's conduction-band bottom.", "At a charge of +3, it has 4 N at 1.79 to 2.10 Å, where B had 3 N at 1.44 Å, and lies 1.0 Å off the site. At a charge of +2, with one unpaired electron and 74% of the atoms' spin on one W, it has 4 N at 1.84 to 2.14 Å, where B had 3 N at 1.44 Å, and lies 1.1 Å off the site. At a charge of +1, with two unpaired electrons and 73% of the atoms' spin on one W, it has 4 N at 1.89 to 2.20 Å, where B had 3 N at 1.44 Å, and lies 1.1 Å off the site. At a charge of 0, with one unpaired electron and 69% of the atoms' spin on one W, it has 4 N at 1.91 to 2.17 Å, where B had 3 N at 1.44 Å, and lies 1.3 Å off the site. At a charge of −1, it has 4 N at 1.96 to 2.17 Å and 3 B at 2.36 Å, where B had 3 N at 1.44 Å, and lies 1.4 Å off the site.", "The defect's own relaxation in DD-RSH-CAM gained 0.11 eV at +3, 0.08 eV at +2, 0.08 eV at +1, 0.09 eV at 0, 0.06 eV at −1, 0.10 eV at −2 and 0.04 eV at −3.", "At a charge of 0 the defect can capture a hole from the valence-band top, which frees 3.90 eV. The atoms then move, by 2.2 amu^½ Å in mass-weighted distance, and give 0.83 eV to phonons, so the emission peaks at 3.07 eV. Of that relaxation, 0.13 eV is the correction for the cell's size, mostly for the ions' polarisation beyond it. The motion and its forces are only those within the cell. By the forces that set off that motion, the phonons' mean energy is 100 meV, and so the Huang–Rhys factor is 8.2. That makes the band 0.68 eV wide at half its height in the cold, and 0.69 eV at 300 K. The two states' parabolas cross 2.9 eV up, which is the classical barrier to capture without light. Any error in DD-RSH-CAM's gap passes into these energies. Stiff modes rule the phonons' mean energy, so the Huang–Rhys factor is a lower bound. This isn't the light of a transition within W's own d or f shells, which wasn't calculated. This hybrid's light, as it's calculated here, wasn't checked against measurement.", "Each layer's mean position in its plane was held, since in a supercell one defect can make whole layers slide, as it couldn't in a large crystal. Where W has a partly filled d or f shell, its levels are less sure, since its starting structures and spins come from semilocal functionals, and a hybrid too can misplace such a shell. That near the valence-band top, and at so high a charge, (+3/+2) may not lie in the gap at all, given the error of the correction for the cell's size."]}, "run_times": ["HSE06 single point, with a search for lower states, in our DFT code (96 atoms): 127 s on 8 vCPUs (AMD EPYC).", "HSE06 relaxation, with a search for lower states, in our DFT code (96 atoms): 59 s on 8 vCPUs (AMD EPYC).", "HSE06 band edges of the host in our DFT code (4 atoms): 4 s on 16 vCPUs (AMD EPYC).", "HSE06 relaxation, with a search for lower states, in our DFT code, 8 runs (96 atoms): 16 to 30 s each on one H200.", "DD-RSH-CAM single point, with a search for lower states, in our DFT code (96 atoms): 214 s on 8 vCPUs (AMD EPYC).", "DD-RSH-CAM relaxation, with a search for lower states, in our DFT code (96 atoms): 92 s on 8 vCPUs (AMD EPYC).", "DD-RSH-CAM band edges of the host in our DFT code (4 atoms): 5 s on 16 vCPUs (AMD EPYC).", "DD-RSH-CAM relaxation, with a search for lower states, in our DFT code, 9 runs (96 atoms): 25 to 59 s each on one H200.", "HSE06 single point, with a search for lower states, in our DFT code (96 atoms): 12 s on one H200.", "DD-RSH-CAM single point, with a search for lower states, in our DFT code (96 atoms): 21 s on one H200.", "HSE06 single point of a reference in our DFT code, 2 runs (1 to 12 atoms): 19 to 24 s each on 8 vCPUs (AMD EPYC).", "r²SCAN+rVV10 single point, with a search for lower states, in our DFT code, 6 runs (96 atoms): 42 to 90 s each on 8 vCPUs (AMD EPYC).", "r²SCAN+rVV10 single point of a reference in our DFT code, 2 runs (1 to 12 atoms): 7 to 12 s each on 8 vCPUs (AMD EPYC, Intel Xeon).", "G₀W₀ of the host in our DFT code (4 atoms): 4 s on 32 vCPUs (AMD EPYC).", "G₀W₀ of a doped supercell in our DFT code (96 atoms): 39 s on 16 vCPUs (Intel Xeon)."]}